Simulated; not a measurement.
{"formula": "NbVWMo3", "space_group": "P2_1/m", "property": "orbital make-up of the electronic states", "method": {"name": "r²SCAN, with Löwdin's projections of the states", "program": "our DFT code", "known_error": "In our tests on 61 crystals, our DFT code and VASP agreed within 0.05 eV on a centre and 1 point on a share nine times in ten, but another choice of orbitals often changes a share by 10 to 60% of itself, and typically moves a centre by 0.1 eV, or by 0.3 for an early metal's d and 0.7 for a metal's p."}, "notes": ["Our DFT code projects the states on free atoms' orbitals, made orthogonal by Löwdin's method, and our own script averages over energy, so counts and shares are approximate.", "A shell's centre is the mean energy of the middle 80% of its filled states, over all its element's atoms, and its marks are the means around their 10% and 90% points. Its count includes its share of the bonds, so a formally empty shell has one too.", "Energies are from the Fermi level, and states are counted down to −17 eV. A shell may have gaps between its marks, so its centre is a mean and needn't be a level. Weight in a distant band can pull a mark far out, and the centre too.", "Densities of states are of both spins, and are converged to about 5%, except beside narrow peaks and in dips. Those at the Fermi level are averaged over about 0.1 eV, so beside a steep edge they take in its tail.", "The rest of the states lies in shells that aren't named, such as most elements' outer s, or in no orbital, as between the atoms. Most metals' empty p shells aren't projected on, so their neighbours' counts and shares take in part of that weight.", "These states are calculated without spin–orbit coupling, which would split W 5d."], "structure": {"cell": {"a": 7.032, "b": 3.148, "c": 8.935, "beta": 108.53}, "sites": [["Nb", "2e", 0.0007, 0.25, 0.1273], ["V", "2e", 0.6618, 0.25, 0.7882], ["W", "2e", 0.0001, 0.25, 0.6225], ["Mo", "2e", 0.3362, 0.25, 0.4585], ["Mo", "2e", 0.3403, 0.25, 0.9601], ["Mo", "2e", 0.6615, 0.25, 0.2922]], "relaxed_in": "r²SCAN", "starting_structure": "a calculated one from the Alexandria database"}, "values": {"filled_shells": {"Nb 4d": {"electrons_per_atom": 4.3, "centre_eV": -2.14, "lower_mark_eV": -4.1, "upper_mark_eV": -0.6}, "V 3d": {"electrons_per_atom": 3.8, "centre_eV": -1.6, "lower_mark_eV": -3.5, "upper_mark_eV": -0.4}, "W 5d": {"electrons_per_atom": 4.9, "centre_eV": -2.73, "lower_mark_eV": -4.6, "upper_mark_eV": -0.9}, "Mo 4d": {"electrons_per_atom": 5.2, "centre_eV": -2.51, "lower_mark_eV": -4.3, "upper_mark_eV": -0.8}}, "states_at_the_fermi_level_per_eV_per_atom": 0.5, "mean_states_per_eV_per_atom_in_ranges_from_the_fermi_level": {"−1.5 to 0 eV": 1.11, "−0.3 to 0 eV": 0.55, "0 to 0.3 eV": 0.47, "0 to 1.5 eV": 0.67}, "shares_at_the_fermi_level_percent": {"Mo 4d": 36, "V 3d": 22, "Nb 4d": 14, "W 5d": 10, "the rest": 19}, "states_at_the_fermi_level_per_eV_per_atom_of_its_element": {"Nb 4d": 0.41, "V 3d": 0.66, "W 5d": 0.3, "Mo 4d": 0.36}}, "ground_state": {"method": "r²SCAN", "program": "our DFT code", "energy_above_hull_meV_per_atom": 49, "magnetic_order": "none"}, "notes_on_the_results": {"notes": ["Within 1.5 eV of the Fermi level the density of states, per eV and atom and averaged over about 0.1 eV, is highest (1.59) at −1.15 eV. Within 1.5 eV of the Fermi level it is lowest (0.47) at +0.20 eV."]}, "run_times": {"this_property": ["Our DFT code, r²SCAN single point with density of states (12 atoms, 330 k-points, 1,680-point k-mesh for the density of states): 84 s on 16 vCPUs (Intel Xeon)."]}}